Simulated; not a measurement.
{"fragment": "Al(C2H5)I2", "formula": "AlC2H5I2", "face": "θ-CuAl₂(001)", "about": "Part of a network of reactions for the thermal atomic layer deposition of CuAl2 on itself. The slab was cut from the crystal at rev-vdW-DF2's lattice (a = 6.044, c = 4.870 Å), and is 7.1 Å thick, with its lowest 55% of atoms held and Al outermost. In rev-vdW-DF2 it had the lowest surface energy of 29 endings of 9 low-index faces that aren't polar, each in its smallest cell, at chemical potentials midway between those of the film's equilibria with its two neighbouring solids. In rev-vdW-DF2's tests of this slab with Cl, CO and an adatom, a finer k-mesh than the energies' moved an energy of adsorption by up to 0.07 eV (5.8%), a wider cell (where the site was the same) by 0.02 eV (1.8%), and more held layers by 0.10 eV (8.0%), where the percentages are of those energies' mean size. The film is taken to be this form of the crystal, though it may grow in another, or be amorphous.", "method": "Plane-wave PAW DFT. rev-vdW-DF2 made the structures and vibrations, from starts that learned potentials proposed, and r²SCAN+rVV10, optB88-vdW and RPBE are single points on those structures. optB88-vdW is close kin to rev-vdW-DF2, so their agreement shows little, and RPBE has no dispersion, so it binds large fragments too weakly. A star marks what is adsorbed. Each fragment is alone in its cell on a clean face, where a film that grows is crowded and rough. Energies are electronic, with no zero-point energy unless they say so. The slab is Al64Cu24, with its lowest 48 atoms held, in a cell of 1.46 nm² by 25 Å, with a dipole correction. Its k-mesh is 3×3 for structures and 3×3 for energies, which are extrapolated from a Gaussian smearing of 0.2 eV. Each energy had a search for lower electronic states. rev-vdW-DF2's also tested for a magnet, and the other methods have spin only where it found one. Free molecules and solids were relaxed in rev-vdW-DF2 too, in cells and meshes of their own, and each method has one cutoff for them and the slab. Atoms count as bonded within 1.22 times the sum of their covalent radii plus 0.1 Å, and hollows of different stacking aren't told apart. Wavenumbers are with the slab held still, so by the reduced mass the stretch of a bond to one of its atoms is too low, by up to about half where that atom is much the lighter.", "search": "The learned potential PET-MAD relaxed 112 starts, which were made by docking it at random sites. It then tried 96 changes to the lowest. Another learned potential relaxed 144 more starts. DFT relaxed 5 of the proposed structures.", "known_errors": ["Against 9 binding energies of H, O and small molecules on Ru, Rh and Ir, derived from measurements, the mean absolute error was 0.33 eV (29% of the mean size) in rev-vdW-DF2, 0.49 (43%) in r²SCAN+rVV10, 0.33 (29%) in optB88-vdW and 0.29 (25%) in RPBE. In rev-vdW-DF2, all of them were too strong. RPBE's error is mostly that of NH₃ and two alkanes, which it binds too weakly or not at all. In rev-vdW-DF2, 7 differences between them of over 0.2 eV (0.61 on average) were 25% off, and 100% had the right sign. So rev-vdW-DF2 missed our pass mark (0.2 eV and 25%, with differences under 50% off and 85% right in sign). Trends between faces are barely tested. No measured case had a halogen, a precursor or a large ligand, or was on Mo or a compound.", "In all 26 whole reactions that were checked against tabulated enthalpies (of metal halides, carbonyls and RuO₄), all four methods put the way from the gaseous precursor to the film too far uphill, by a mean 1.6 to 1.9 eV a molecule (47% to 57% of the mean size). Their spread doesn't show this error, and how it's shared among the steps is unknown.", "A random 75 early fragments were searched again, about three times as hard and from another seed. In rev-vdW-DF2 that found a state over 0.1 eV lower (3% of a mean formation energy) in 6 of them, by at most 0.8 eV. The larger ones among them had had about 50 to 65 starts on PET-MAD, where later ones have 112."], "first_starts_that_became_something_else_on_PET-MAD": {"Al(C2H5)I* + I*": 25}, "adsorption_energy_eV": {"reaction": "Al(C2H5)I2(g) → Al(C2H5)I2*", "rev-vdW-DF2": -1.99, "r²SCAN+rVV10": -1.96, "optB88-vdW": -2.1, "RPBE": -1.08, "range": "1.02 eV, 57% of their mean size (0.14 eV without RPBE)", "signs": "agree"}, "formation_energy_eV": {"reaction": "Al(solid) + 2 CH4(g) + 2 HI(g) → Al(C2H5)I2* + 2.5 H2(g)", "rev-vdW-DF2": -2.53, "r²SCAN+rVV10": -2.42, "optB88-vdW": -2.86, "RPBE": -1.4, "range": "1.46 eV, 63% of their mean size (0.44 eV without RPBE)", "signs": "agree"}, "desorption": {"about": "Whole, by detailed balance with an ideal gas, assuming that every collision sticks with no barrier, on 15 sites a nm². It may react sooner. The adsorbate's atoms vibrate harmonically on a rigid slab, with imaginary modes and those under 50 cm⁻¹ raised to that, which understates the entropy of what is loosely bound.", "°C": [200, 300, 400], "rev-vdW-DF2_zero_point_change_on_adsorbing_eV": 0.0, "free_energy_of_adsorption_at_10_Pa_eV": {"rev-vdW-DF2": [-0.6, -0.33, -0.05], "r²SCAN+rVV10": [-0.57, -0.29, -0.02], "optB88-vdW": [-0.71, -0.43, -0.16], "RPBE": [0.31, 0.59, 0.86]}, "log10_rate_constant_per_s": {"rev-vdW-DF2": [-2.8, 0.7, 3.2], "r²SCAN+rVV10": [-2.4, 1.1, 3.5], "optB88-vdW": [-3.9, -0.2, 2.4], "RPBE": [7.0, 8.8, 10.0], "range": [10.9, 9.0, 7.6], "range_without_RPBE": [1.5, 1.3, 1.1]}}, "in_rev-vdW-DF2": {"bonded": "Al to 1 Al; I to 1 Al (×2)", "bonds_to_the_slab_Å": {"Al1–Al(s)": [2.57], "I9–Al(s)": [2.81], "I10–Al(s)": [2.82]}, "own_bonds_Å": {"Al1–C2": 1.98, "C2–C5": 1.54, "Al1–I9": 2.75, "Al1–I10": 2.74}, "bader_charge_e": "not given, as its basins were doubtful", "work_function_eV": {"clean": 4.06, "with_it": 4.27}, "largest_move_of_a_slab_atom_Å": 0.39, "wavenumbers_cm-1": "22 33 38 45 61 66 74 82 101 142 189 205 256 277 584 607 895 928 973 1156 1208 1359 1392 1440 1452 2909 2918 2956 2971 2979", "poses_and_their_eV_above_it_on_the_structures_mesh": [["Al to 1 Al; I to 1 Al (×2)", 0.0], ["Al to 1 Al; I to 1 Al (×2)", 0.14], ["Al to 4 Al and 1 Cu; I to 1 Al (×2)", 0.33]], "structure_Å": "Al1 0.00 0.00 2.74; C2 0.89 0.88 4.27; H3 0.47 1.90 4.36; H4 0.63 0.36 5.21; C5 2.41 0.94 4.08; H6 2.85 -0.07 4.01; H7 2.91 1.46 4.91; H8 2.68 1.47 3.15; I9 0.51 -2.69 2.97; I10 -2.72 0.00 3.02; Al(s) 0.06 0.60 0.25; Al(s) 0.88 -2.35 0.21; Al(s) -3.09 -0.30 0.24"}, "run_times": ["a search for a fragment's poses with the learned potential PET-MAD (98 atoms): 433 s on 16 vCPUs (AMD EPYC).", "relaxations with a learned potential, and not DFT (98 atoms): 27 s on one shared H100.", "rev-vdW-DF2 relaxation of a slab, 6 runs (88 to 98 atoms): 45 to 437 s each on 16 vCPUs (AMD EPYC).", "rev-vdW-DF2 single point on a slab, with a search for lower electronic states, 3 runs (88 to 98 atoms): 29 to 243 s each on 16 vCPUs (AMD EPYC).", "r²SCAN+rVV10 single point on a slab, with a search for lower electronic states, 2 runs (88 to 98 atoms): 112 to 129 s each on 16 vCPUs (AMD EPYC).", "optB88-vdW single point on a slab, with a search for lower electronic states, 2 runs (88 to 98 atoms): 32 to 77 s each on 16 vCPUs (AMD EPYC).", "RPBE single point on a slab, with a search for lower electronic states, 2 runs (88 to 98 atoms): 34 to 70 s each on 16 vCPUs (AMD EPYC).", "rev-vdW-DF2 force constants of an adsorbate by finite differences in the DFT code, 2 runs (98 atoms): 953 to 1,467 s each on 16 vCPUs (AMD EPYC)."]}